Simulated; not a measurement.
{"formula": "NbPd5", "space_group": "R32", "property": "relaxed structure and formation energy", "method": {"name": "r²SCAN", "program": "dft", "known_error": "On alloys and other crystals with few anions or none in our tests, it missed measured formation enthalpies by 0.05 eV per atom and volumes by 1.5% on average. Its competing phases and elements may have used any of our builds. Put on one zero, their energies agreed within 0.13 meV per atom in nine of ten, but about one magnetic run in fifty ended in another state."}, "notes": ["A learned potential took the relaxation's first steps, and DFT finished it. No distortion of lower symmetry was looked for, except any that an order of spins or orbitals brings, so the crystal may be unstable against one.", "The hull is built from a list of measured and predicted phases of these elements, in the same method. Most of those were relaxed by a learned potential and then loosely by DFT, which in a few left the potential's cell as it was.", "In our tests the cohesive energies of 22 transition metals missed by 0.4 eV per atom on average, and a compound carries its elements' errors in proportion.", "The states at the Fermi level are averaged over about 0.1 eV.", "A label such as Pd1 counts that element's sites, in the structure's order.", "The formation energy is relative to bcc Nb and fcc Pd (ferromagnetic in r²SCAN, unlike the real metal; the moments lower that metal by about 10 meV per Pd atom)."], "values": {"formation_energy_eV_per_atom": -0.299, "energy_above_hull_meV_per_atom": 59, "cohesive_energy_eV_per_atom": 4.79, "band_gap_eV": 0.0, "states_at_fermi_level_per_eV_per_atom": 0.91, "unenhanced_sommerfeld_coefficient_mJ_per_K2_per_mol_of_atoms": 2.14, "density_g_per_cm3": 11.41, "volume_Å3_per_atom": 15.15, "magnetic_order": "none", "dimensions_of_bonding": 3, "is_polar": false, "nearest_neighbours_Å": {"Pd–Pd": 2.76, "Nb–Pd": 2.77}, "neighbours": {"Nb": "12 Pd (6 at 2.77 and 6 at 2.79 Å) [anticuboctahedron]", "Pd1": "9 Pd (3 at 2.76, 3 at 2.77 and 3 at 2.79 Å) and 3 Nb at 2.79 Å [anticuboctahedron]", "Pd2": "10 Pd (2 at 2.76, 4 at 2.77 and 4 at 2.80 Å) and 2 Nb at 2.77 Å [anticuboctahedron]"}, "lowest_mixture_of_other_formulas": [{"formula": "NbPd8", "space_group": "I4/mmm", "share_of_atoms": 0.6, "formation_energy_eV_per_atom": -0.299, "structure_is_from": "OQMD"}, {"formula": "NbPd3", "space_group": "Pmmn", "share_of_atoms": 0.4, "formation_energy_eV_per_atom": -0.442, "structure_is_from": "the Materials Project"}], "energy_above_that_mixture_meV_per_atom": 57}, "structure": {"cell": {"a": 4.831, "c": 13.498}, "sites": [["Nb", "3a", 0, 0, 0], ["Pd", "6c", 0, 0, 0.3324], ["Pd", "9e", 0.6693, 0, 0.5]], "relaxed_in": "r²SCAN", "before_relaxation": {"source": "a calculated one from the Open Quantum Materials Database", "space_group": "R32", "cell": {"a": 4.861, "c": 13.594}, "sites": [["Nb", "3a", 0, 0, 0], ["Pd", "6c", 0, 0, 0.3321], ["Pd", "9e", 0.6697, 0, 0.5]]}}, "notes_on_the_results": {"notes": ["The crystal lies 59 meV per atom above another structure of this formula, one from Alexandria in space group Cmmm. That structure has a formation energy of −0.357 eV per atom and 15.2 Å³ per atom, and is listed with 6 atoms in its primitive cell. On its own mesh of k-points, that structure's gap is zero in r²SCAN.", "No lower state came from starting with parallel or opposed spins."]}, "run_times": {"relaxation_and_ground_state": ["The learned potential PET-MAD, first guess at the structure, which DFT may not use (6 atoms): 9 s on 4 vCPUs (AMD EPYC).", "r²SCAN single point, 11 runs: from 6 s (6 atoms, 432 k-points, light settings) to 55 s (12 atoms, 256 k-points, spin-polarised, light settings) on 4 vCPUs (Intel Xeon), summing to 3.1 min.", "r²SCAN single point, 5 runs (spin-polarised, light settings): from 16 s (6 atoms, 432 k-points) to 31 s (12 atoms, 256 k-points) on 16 vCPUs (Intel Xeon), summing to 1.8 min.", "r²SCAN relaxation (6 atoms, 432 k-points, 5 steps): 13 s on 4 vCPUs (Intel Xeon).", "r²SCAN single point with band energies (6 atoms, 448 k-points, bands at 278 k-points): 42 s on 4 vCPUs (Intel Xeon).", "Together these used 46 vCPU-minutes."]}}